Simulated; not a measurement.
{"formula": "InTaI6", "space_group": "C2/m", "property": "plasma frequency and Fermi velocity", "method": {"name": "r²SCAN+rVV10", "program": "The DFT code and BoltzTraP2 26.3.1", "known_error": "In our tests on 28 metals, its plasma frequencies missed the measured ones by 13% in the median and were mostly too high, most of all in the magnets Fe and FeSn, at 1.7 and 2.6 times the measured."}, "notes": ["The sums over the Fermi surface are at 300 K, without spin–orbit coupling. The plasma frequency is Drude's, unscreened. All electrons are taken to have one mean free path λ, which isn't calculated. Correlations that make electrons heavier are left out."], "caution": "Some of these results are doubtful; see the notes after them.", "structure": {"cell": {"a": 7.529, "b": 12.04, "c": 7.398, "beta": 107.72}, "sites": [["In", "2a", 0, 0, 0], ["Ta", "2d", 0, 0.5, 0.5], ["I", "4i", 0.2621, 0, 0.7172], ["I", "8j", 0.213, 0.3374, 0.7299]], "relaxed_in": "r²SCAN+rVV10", "starting_structure": "a calculated one from the Alexandria database"}, "values": {"plasma_frequency_eV": 0.5, "rms_fermi_velocity_1e5_m_per_s": 3.39, "resistivity_times_mean_free_path_1e-16_ohm_m2": 782, "lowest_plasma_frequency_eV": 0.1, "highest_plasma_frequency_eV": 0.82, "resistivity_times_mean_free_path_along_best_axis_1e-16_ohm_m2": 298, "resistivity_times_mean_free_path_along_worst_axis_1e-16_ohm_m2": null}, "ground_state": {"method": "r²SCAN+rVV10", "program": "dft", "energy_above_hull_meV_per_atom": 78, "magnetic_order": "none"}, "notes_on_the_results": {"notes": ["The plasma frequency is 0.82 eV at 2° from [101], 0.22 at 3° from [10−1] and 0.10 along b, with a root mean square of 0.50. On their own k-mesh, these sums have 0.033 states per eV and atom at the Fermi level.", "The resistivity times λ is 298 × 10⁻¹⁶ Ω m² at 2° from [101], 2700 at 3° from [10−1] and 10000 along b, with a harmonic mean of 782. A product of over 999 isn't given as a value, since it is only rough, and the k-mesh's noise can make it far too low.", "These figures aren't quite converged: between the two densest k-meshes that were used, the lowest, the middle and the highest plasma frequency differ by 0.00, 0.01 and 0.03 eV, and their root mean square by 3%.", "A plasma frequency under 0.2 eV may be mostly the k-mesh's noise.", "A check of the slopes at some points suggests that the interpolation makes the plasma frequency about 3% too low.", "In this method it has few carriers, whose number rests on a slight overlap of the bands, so these figures are only rough.", "The remaining notes are on the crystal's structure and ground state.", "The ground state's bands, in r²SCAN+rVV10, touch or overlap only slightly, and that functional can close a real gap.", "Spin–orbit coupling takes the ground state's density of states at the Fermi level from 0.04 to 0.06 per eV per atom."]}, "run_times": {"this_property": ["r²SCAN+rVV10 single point with band energies, 19 runs (8 atoms, 160 k-points): from 11 s (bands at 75 k-points) to 2.2 min (bands at 1,623 k-points) on 16 vCPUs (Intel Xeon), summing to 16 min.", "BoltzTraP2, band interpolation and Boltzmann transport, 4 runs (8 atoms, 4 bands): from 4 s (214 irreducible k-points) to 11 s (1,411 irreducible k-points) on 4 vCPUs (AMD EPYC), summing to 25 s.", "BoltzTraP2, band interpolation and Boltzmann transport, 2 runs (8 atoms, 4 bands): 39 s (4,014 irreducible k-points) and 5.5 min (11,358 irreducible k-points) on 32 vCPUs.", "Together these used 7.7 vCPU-hours."]}}